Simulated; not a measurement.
{"formula": "Co2MnSn", "space_group": "Fm-3m", "property": "relaxed structure and ground state", "method": {"name": "PBEsol", "program": "dft", "in_general": "The crystal is relaxed with density functional theory in a plane-wave PAW code, using PBEsol, a GGA functional, with spin. DFT starts from a learned potential's guess (PET-MAD or PET-OMat) where that lies near the starting structure, and from the starting structure too where the guess goes far. A few collinear magnetic orders are tried wherever a moment survives, and the relaxation keeps the starting symmetry unless such an order lowers it. All this is at 0 K, for perfectly ordered crystals, without zero-point energy, spin–orbit coupling, a Hubbard U or long-range dispersion forces."}, "values": {"volume_Å3_per_atom": 12.84, "density_g_per_cm3": 9.43, "formation_energy_eV_per_atom": -0.082, "band_gap_eV": 0.0, "magnetic_order": "ferromagnetic", "net_spin_moment_μB_per_formula_unit": 5.02, "largest_atomic_spin_moment_μB": 3.07}, "structure": {"cell": {"a": 5.9}, "sites": [["Co", "8c", 0.25, 0.25, 0.25], ["Mn", "4a", 0, 0, 0], ["Sn", "4b", 0.5, 0.5, 0.5]], "relaxed_in": "PBEsol", "starting_structure": "a measured one from the Crystallography Open Database", "before_relaxation": {"space_group": "Fm-3m", "cell": {"a": 6.01}, "sites": [["Co", "8c", 0.25, 0.25, 0.25], ["Mn", "4a", 0, 0, 0], ["Sn", "4b", 0.5, 0.5, 0.5]]}}, "measured": ["Measured at an unlisted temperature: a = 6.010 Å (Monatshefte für Chemie 107, 977, 1976; COD 1525316). The relaxed volume is 5.4% smaller."], "notes_on_the_results": {"notes": ["Relaxed Co₂MnSn: space group Fm-3m, 4 atoms in the primitive cell, 12.84 Å³ per atom, 9.43 g/cm³", "Neighbours: Co has 4 Sn at 2.55 Å, 4 Mn at 2.55 Å and 6 Co at 2.95 Å. Mn has 8 Co at 2.55 Å and 6 Sn at 2.95 Å. Sn has 8 Co at 2.55 Å and 6 Mn at 2.95 Å.", "Formation energy: −0.082 eV per atom, from ferromagnetic hcp Co (space group P6_3/mmc), α-Mn (space group I-43m, taken as ferrimagnetic, unlike the real metal) and white Sn (space group I4_1/amd; PBEsol puts this form 26 meV per atom lower than grey Sn).", "Magnetism: ferromagnetic, with a net moment of 5.02 μB per formula unit (μ₀M = 1.139 T). The moments within atomic spheres, whose radii are about 0.4 of each atom's shortest bond and so grow with it, are Co 1.00, Mn 3.07, Sn −0.04 μB.", "This is the lowest state found from eight collinear starts. On the structure relaxed from parallel spins, rougher runs with fewer k-points give the states these energies in meV per Co or Mn atom, by the share of Mn–Mn pairs that are opposed: parallel, 0; half at 4.17 Å and 2/3 at 5.90 Å, +102; half at 4.17 Å and all at 5.90 Å, +121; 2/3 at 4.17 Å and none at 5.90 Å, +123. With each relaxed and with the full k-points, the best other state of this shape lies 120 meV per Co or Mn atom higher. One opposed order ends in a cell of another shape, which differs from this one by a strain of up to 10%, and lies 96 meV per Co or Mn atom above this state. That isn't a coupling of the spins, and isn't counted as one. An order that turns over less often, as with two layers up and two down, or unevenly, as with one spin in four, lies closer to parallel spins, at +102 meV per Co or Mn atom in the rougher runs, but isn't counted as the best other state. The list leaves out further states, from +135 up.", "Band gap (PBEsol): none, so it is a metal. The density of states at the Fermi level, averaged over about 0.1 eV, is 0.32 per eV per atom. Its spin polarisation is 84%, in favour of the majority spin. It isn't a half-metal: the minority spin has a gap of 0.32 eV, but the Fermi level lies 0.12 eV below it."]}, "run_times": {"this_calculation": ["PBEsol single point, 12 runs (spin-polarised): from 2 s (4 atoms, 6×6×6 k-mesh) to 30 s (16 atoms, 216 k-points, light settings) on 4 vCPUs, summing to 2.0 min.", "PBEsol relaxation, 5 runs (spin-polarised): from 11 s (8 atoms, 384 k-points, 3 steps) to 8.0 min (8 atoms, 392 k-points, 10 steps) on 4 vCPUs, summing to 11 min.", "PBEsol relaxation, 3 runs (8 atoms, spin-polarised): from 9 s (392 k-points, 4 steps) to 96 s (392 k-points, 9 steps) on 16 vCPUs, summing to 2.4 min.", "PBEsol single point with band energies, 3 runs (4 atoms, 16×16×16 k-mesh, spin-polarised): from 17 s (bands at 2 k-points) to 20 s (bands at 145 k-points) on 4 vCPUs (Intel Xeon), summing to 55 s.", "Together these used 92 vCPU-minutes."]}}